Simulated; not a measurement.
{"formula": "HfZrNi2Cu2Al2", "space_group": "P-4m2", "property": "optical response and colour of a metal", "method": {"name": "r²SCAN", "program": "dft", "known_error": "In our tests on 21 metals, its reflectance near 633 nm missed the measured one by 4 percentage points in the median, but by 19 to 28 in copper, TiN and AuAl₂, and in an earlier test by 38 in VN."}, "notes": ["The spectrum is that of independent particles, without local fields or spin–orbit coupling. The free electrons' damping isn't calculated, but taken as 0.1 eV. The transitions between bands are smeared by 0.1 eV, and their lifetimes, which would smooth peaks and dips, are left out.", "A reflectance is a flat surface's at normal incidence, and the colour is that of its mirror reflection in daylight. They and ε are means over polarisations. The film is free-standing and has that mean ε, and the sunlight is AM1.5G. The sphere is far smaller than the wavelength, and a value for a range is a mean over photon energy. The dip is the lowest clear local minimum from 390 to 750 nm, and its place is only rough.", "r²SCAN puts the filled d bands of Cu too high, so any transitions from them begin too low, in a true metal by some tenths of an eV.", "The lowest plasmon is taken as the first energy at which ε₁ rises through zero with an ε₂ under 2, or under 5 if that zero is sharp. The strongest peak of energy loss can lie far higher. Over 8 eV ε₁ often grazes zero, so the plasmon can be many eV wide, and another zero could have counted. Its energy hasn't been tested against measurement."], "values": {"unscreened_plasma_energy_of_free_electrons_eV": 3.63, "polarisation_of_plasmon_and_onset": "none, as they are those of the mean ε", "lowest_plasmon_eV": 15.63, "interband_onset_eV": null, "reflectance_percent": {"450 nm": 41, "550 nm": 40, "633 nm": 44, "650 nm": 45}, "permittivity_at_633_nm": {"ε1": 2.1, "ε2": 13}, "dip_in_reflectance": {"wavelength_nm": 500, "reflectance_percent": 37}, "interband_ε2": {"0.5 eV": 4.9, "0.75 eV": 50, "1 eV": 42, "1.25 eV": 30, "1.5 eV": 22, "2 eV": 13, "3 eV": 15, "5 eV": 12}, "colour_CIELAB": {"L*": 70, "a*": 6, "b*": 0, "C*": 6}, "sunlight_absorbed_by_an_opaque_piece_percent": 48, "daylight_through_a_10_nm_film_percent": 36, "width_of_hyperbolic_range_eV": 0.0, "absorption_of_a_small_sphere_in_water_um2_per_um3": {"400 to 700 nm": 14, "700 to 1350 nm": 5.8}, "mean_interband_ε2_from_800_to_2500_nm": 34}, "structure": {"cell": {"a": 4.324, "c": 6.124}, "sites": [["Hf", "1a", 0, 0, 0], ["Zr", "1c", 0.5, 0.5, 0.5], ["Ni", "2g", 0, 0.5, 0.2465], ["Cu", "2g", 0, 0.5, 0.7545], ["Al", "1b", 0.5, 0.5, 0], ["Al", "1d", 0, 0, 0.5]], "relaxed_in": "r²SCAN", "starting_structure": "a calculated one from the Open Quantum Materials Database"}, "ground_state": {"method": "r²SCAN", "program": "dft", "energy_above_hull_meV_per_atom": 18, "magnetic_order": "none"}, "notes_on_the_results": {"notes": ["The mean ε₁ first rises through zero at 0.48 eV, but with an ε₂ of 14 that is too damped to count as a plasmon. The lowest zero that is sharp, or has little loss, is the plasmon at 15.63 eV.", "Up to 8 eV, the mean ε₂ of the transitions between bands has local peaks of 52 at 0.8 eV and 17 at 3.8 eV. It is already over 1 at 0.3 eV, the lowest energy that is looked at, so no onset is given. A clear window, in which it stays under 1 just above the plasmon, is looked for only where the plasmon lies under 5 eV.", "Between 0.5 and 5 eV, a small sphere of it in water absorbs with its most prominent peak at 2.24 eV, where its cross-section for each volume is 15 μm² per μm³ and ε is 3.2 + 12i. By 5 eV that cross-section has risen further, to 43. The sphere's plasmon needs ε₁ near −3.5 and a small ε₂."]}, "run_times": {"this_property": ["r²SCAN single point with independent-particle optics (8 atoms, 490 k-points, 245-point k-mesh for the optics, 117 bands, k·p interpolation between the k-points): 79 s on 4 vCPUs (AMD EPYC)."]}}